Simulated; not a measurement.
{"formula": "Co5Pd", "space_group": "C2/m", "property": "magnetocrystalline anisotropy and orbital moments", "method": {"name": "r²SCAN with spin–orbit coupling, in the projected form, by second variation, summed by tetrahedra, without the spins' canting", "program": "dft", "known_error": "On 20 ferromagnetic metals in our tests, given their measured structures and orders, it had the measured easy direction for 16 and the anisotropy constant within a factor of two for 10, but another order can reverse its sign. r²SCAN has no unique form for spins that can tilt. On 60 random magnets with small cells, in the DFT code but with smearing, older PAW data and coarser k-meshes, the spin–orbit part in its multicollinear form, which we trust less, differed from the projected form's by a median of 21%, and had the other sign for 6."}, "notes": ["The anisotropy is for 0 K, and includes the dipolar energy. We haven't tested the orbital moments against measurements.", "An element's sites are numbered as they come in the structure.", "The remaining notes are on the crystal's structure and ground state.", "r²SCAN puts the magnetic metals Cr, Fe and Co too low in energy beside many of their compounds, so one that has been made can seem unstable, most of all where that element is among its competing phases.", "r²SCAN can give a metal moments that are too large, or that the real one lacks, and can choose the wrong order."], "caution": "Some of these results are doubtful; see the notes after them.", "values": {"anisotropy_constant_MJ_per_m3": 0.073, "anisotropy_energy_meV_per_magnetic_atom": 0.0063, "easy_axis": "[−0.55 0 1]", "hard_axis": "[0.69 0 1]", "direction_is_clear_of_the_k_point_error": false, "spin_magnetisation_T": 1.65, "orbital_moments_μB": {"spins along [−0.55 0 1]": {"Co1": 0.081, "Co2": 0.08, "Co3": 0.083, "Pd": 0.028}, "spins along b": {"Co1": 0.081, "Co2": 0.081, "Co3": 0.083, "Pd": 0.028}}}, "structure": {"cell": {"a": 8.067, "b": 3.551, "c": 5.133, "beta": 108.37}, "sites": [["Co", "2a", 0, 0, 0], ["Co", "4i", 0.3268, 0, 0.1552], ["Co", "4i", 0.3349, 0, 0.6815], ["Pd", "2c", 0, 0, 0.5]], "relaxed_in": "r²SCAN", "starting_structure": "a calculated one from the Alexandria database"}, "ground_state": {"method": "r²SCAN", "program": "dft", "energy_above_hull_meV_per_atom": 60, "magnetic_order": "ferromagnetic"}, "notes_on_the_results": {"notes": ["Spin–orbit coupling is added to the collinear state by second variation. In r²SCAN the spin moments within atomic spheres are Co1 2.03, Co2 1.99, Co3 2.07, Pd 0.32 μB. The magnetic atoms are taken to be those of Co1, Co2 and Co3.", "The easiest direction comes out as [−0.55 0 1]. Spins along b cost 0.0063 meV per magnetic atom more, and along [0.69 0 1], the hardest, 0.0139. The barrier between the first two is K = 0.073 MJ/m³, to within about 0.044 from the k-points and how they are summed. K is too near its error, so which direction is easier isn't settled.", "In meV per magnetic atom, the energy along b less that along [−0.55 0 1] is made of +0.0087 from spin–orbit coupling in second variation with smearing, +0.0002 from removing the smearing and −0.0026 from the dipolar fields between the atoms (without a sample's shape). Half the change in each element's spin–orbit energy is Co +0.0140, Pd −0.0049. That splits what two elements cause together equally between them, and would add up to the first part if second order were exact.", "Orbital moments are means over a site's atoms, projected on orthogonalised (Löwdin) atomic orbitals, in second variation, and positive where parallel to the atom's spin.", "The anisotropy field 2|K|/M would be 0.111 T and the hardness 0.18, but no field, magnetic hardness or energy product is given as a value, since K's sign isn't settled.", "The dipolar part is summed over the spin density of the run without spin–orbit coupling. It leaves out each atom's field on itself, taking an atom to be all the points that lie nearest to it.", "In its projected form, r²SCAN sees the spin density only along the direction that is being tested, so a tilt of the spins away from that direction has no exchange field. Symmetry lets the spins cant when they lie along some of these directions. The projected form leaves out the energy of that canting, which can exceed the whole anisotropy, and reverse its sign.", "The finest k-mesh has 4,608 points. The directions' energies are summed on it by tetrahedra, which have no smearing but converge more slowly with the k-mesh. The density, the spin and orbital moments and the elements' shares have a Gaussian smearing of 0.1 eV. The PAW data and the cutoff, of 561 eV, are the defaults of the DFT code."]}, "run_times": {"this_property": ["r²SCAN single point (6 atoms, 576 k-points, spin-polarised): 90 s on 4 vCPUs (Intel Xeon).", "NumPy and SciPy, dipolar sum over the spin density: 6 s on 4 vCPUs (Intel Xeon).", "r²SCAN single point with force-theorem magnetic anisotropy, continued from the converged state (6 atoms, 576 k-points, 4,608-point k-mesh for the non-self-consistent bands, spin-polarised): 12 min on 4 vCPUs (Intel Xeon).", "Together these used 56 vCPU-minutes."]}}